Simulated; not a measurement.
{"formula": "Ba2(NO3)(OH)3", "space_group": "P-62m", "property": "refractive index and optical absorption", "method": {"name": "r²SCAN by independent particles, moved to HSE06's gap, without excitons, local fields, phonons or spin–orbit coupling", "program": "dft", "known_error": "In our tests on 54 crystals with direct gaps over 1.2 eV, it missed the refractive index measured below the gap by 3% on average, while Abbe numbers were about a quarter too high, and absorption near the edge was often only half the measured."}, "notes": ["Local fields, which are strong in a molecule or a molecular ion, would lower the index most along its bonds, and can halve the birefringence.", "The nitrate ion also absorbs light near 4.1 eV, by an excitation within the ion, which a band gap leaves out (in water at 303 nm: Holliman et al., 2017, Sci. Rep. 7, 11105).", "The remaining notes are on the crystal's structure and ground state.", "The gap in r²SCAN is typically 20 to 30% too narrow, by our tests."], "values": {"refractive_index_at_long_wavelengths": 1.66, "electronic_permittivity": 2.76, "refractive_index_at_589_nm": 1.68, "refractive_index_at_589_nm_by_polarisation": {"across c": 1.71, "along c": 1.61}, "birefringence_at_long_wavelengths": 0.096, "birefringence_at_589_nm": 0.103, "abbe_number": 50, "onset_of_direct_absorption_at_1_per_μm_eV": 5.01, "onset_above_band_gap_eV": 0.44, "onset_of_direct_absorption_at_10_per_μm_eV": 6.81, "direct_absorption_at_589_nm_per_μm": 0, "efficiency_of_an_ideal_solar_cell_0.5_μm_thick_by_direct_absorption_percent": 0.0}, "measured": ["Measured: size of the birefringence 0.08 (at 589.6 nm, retardation in a polarizing microscope)."], "structure": {"cell": {"a": 6.94, "c": 3.809}, "sites": [["Ba", "2c", "1/3", "2/3", 0], ["N", "1a", 0, 0, 0], ["H", "3g", 0.3092, 0, 0.5], ["O", "3f", 0.8194, 0, 0], ["O", "3g", 0.4484, 0, 0.5]], "relaxed_in": "r²SCAN", "starting_structure": "a measured one from the Crystallography Open Database"}, "ground_state": {"method": "r²SCAN", "program": "dft", "energy_above_hull_meV_per_atom": 0, "magnetic_order": "none"}, "notes_on_the_results": {"notes": ["Every transition is moved up by 1.34 eV, which makes the least direct gap 4.57 eV, as in HSE06. That is also its band gap.", "The transition across r²SCAN's least direct gap, at A, is forbidden or nearly so: its Kane energy 2|p|²/m is under 0.01 eV. The first transition at that point whose mean Kane energy is 1 eV or more lies 2.23 eV higher.", "Direct absorption that is under 1 per μm, but can still matter in a thick piece, begins at the least direct gap of 4.57 eV.", "The polarisations' onsets lie close together: their spread, from where one reaches 1 per μm to where all do, is 0.07 eV.", "Up to 12 eV, the mean ε₂, smoothed, has peaks of 0.24 at 5.3 eV, 7.2 at 7.1 eV, 3.4 at 9.6 eV and 2.6 at 11.1 eV.", "The onsets share the error of HSE06's gap. In our tests on crystals other than halides to which it gave 4 to 6 eV, HSE06 missed 14 measured band gaps by 0.4 eV on average, nearly always too narrow, and 28 edges of absorption by as much, either way."]}, "run_times": {"this_property": ["HSE06 single point with band energies (12 atoms, 45 k-points, bands at 5 k-points): 15 s on 16 vCPUs (AMD EPYC).", "r²SCAN single point with independent-particle optics, 2 runs (12 atoms, 128 k-points): 12 s (1 k-point for the optics, 30 empty bands) and 6.0 min (46 empty bands) on 4 vCPUs (AMD EPYC).", "Together these used 29 vCPU-minutes."]}}